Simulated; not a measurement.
{"title": "A matched pair for the selective deposition of HfO₂: HfCl₄, with aniline as the inhibitor, on Cu(111) and on chlorinated Si₃N₄", "precursor": "HfCl₄ [hafnium tetrachloride]", "inhibitor": "aniline", "co-reactant": "H₂O [water]", "series": ["Selective deposition: HfCl₄ [hafnium tetrachloride], after aniline, on two surfaces. The first is bare Cu(111), and the second is each member in turn"], "method": "Plane-wave PAW DFT, on periodic slabs. Learned potentials quenched any glass and proposed the poses and paths, and r²SCAN+rVV10 refined the lowest, so it gives the structures, bond lengths and charges. The other functionals' energies are single points on those structures, with hybrids only where the slab has a gap. A lower pose or path may exist, and only a few sorts of first reaction were searched. On a layer those were up to three sorts at what is left of the surface, and one attack on the inhibitor.", "known_errors": "Such calculations failed our test of whether they predict a measured selectivity. A kinetic rule, which we fixed beforehand, turned their energies into a call of growth on one surface, on the other, or with no selectivity. It was right for 22 of 50 published cases (44%), where always saying “no selectivity” is right for 25. Of the 25 selective cases it got 6 and had 3 backwards, and it called 9 of the other 25 selective. Where all the functionals agreed it was right for 19 of 38. On 24 further cases it got 11, as does that same guess. This tests the slabs, the energies and that rule together, and says nothing of any one energy's accuracy. The simpler comparisons of rates that are given here weren't tested themselves, and neither they nor the methods' agreement should be read as a forecast of whether or where a film grows. Each surface is one small, ideal patch, which is taken to stay as it is. A rate is that of the most reactive site that was found, however scarce, so a face with few such sites can seem as reactive as one with many. Steps, grain boundaries, dirt, later reactions, the precursor's decomposition in the gas and the growth of nuclei are left out, so a ratio of first steps' rates isn't a film's selectivity. This method's transition states missed our check against measurements: r²SCAN+rVV10 put 18 of 19, mostly of small molecules on silicon and metals, lower against the gas than experiments do, and was off by 0.38 eV on average (76% of their mean size, or 3.7 decades in a rate at 250 °C), and rev-vdW-DF2 by 0.30 eV (59%). A second check judged r²SCAN+rVV10's mean errors by pass marks that we fixed beforehand. Its measurements are mostly of small molecules, and its desorptions mostly of weakly bound ones, near 200 K. The 55 free-energy barriers to desorption from metals were 22% off, mostly too high, which passes, but is no better than guessing one value for all (rev-vdW-DF2 was 30% off, mostly too low, and misses). Without Au and Ag r²SCAN+rVV10's error is 32%, which would miss. The 31 on bare oxides and graphite were 18% off, which passes (rev-vdW-DF2 was 29% off, and misses). The 20 prefactors of desorption were 1.5 decades off, mostly too high, which only just passes, but is no better than guessing one value for all. The 16 free-energy barriers to a first reaction on metals were 26% off, mostly too low, which misses (rev-vdW-DF2 was 26% off, mostly too low, and misses). The 14 free-energy barriers to a layer's decomposition on metals were 51% off, mostly too high, which misses, and is no better than guessing one value for all (rev-vdW-DF2 was 50% off, and misses). The worst was four times too high, in a perfect layer that left its fragments no free site, and 3 more layers gave no value. The 10 chances that a precursor reacts at a collision were 4.2 decades off, too high in 8, which misses, and is no better than guessing one value for all (rev-vdW-DF2 was 4.0 decades off, too high in 8, and misses). About half of those references are our estimates from the dose that saturates a face, whereas the calculation is for its best site. The 12 chances that H₂ or CH₄ reacts at a collision with a metal were 1.6 decades off, too high in 12, which passes (rev-vdW-DF2 was 1.0 decades off, too high in 10, and passes). The 43 full layers' densities were 27% off, which misses. On metals the outcome was right for 42 of 43 molecules that react on heating, and 18 of 27 that leave whole, which misses. Another 5 of its slowest cases hadn't ended. No rate was checked for a precursor of Mo, Ru or Hf, on a native oxide, or for any precursor on a layer.", "definitions": "Energies are electronic ones, in eV, with no zero-point term. A binding energy, a top and a reaction energy count from the surface and the molecule apart, and are negative where they lie lower. A reaction's top is its highest saddle, or what stands in for one, and its products may lie higher still. Its barrier is that top above the whole molecule's bound state, as it's given. No barrier was searched between that state and the gas or a path's start, so the desorption barrier is taken as the binding's size. A reaction's values are those of the site where its path was followed, and its product may lie lower at another. A table of the fastest reaction's rates takes each method's own fastest at each temperature. But on a layer each reaction's way in from the gas was followed too, and gives the top where it's the harder step. A layer's loss counts from the intact layer, with any co-reactant apart. It's that of one of the better-held molecules, so a weaker one may go sooner, and the last ones later. A method that has no value for it is given r²SCAN+rVV10's in the fates. Those and the uptakes are a freshly dosed layer's, before any co-reactant. A star marks what is bound to the surface, and ·H a molecule or ligand that has taken up a hydrogen.", "rates": {"about": "Rates are by transition-state theory, from each named method's energies on r²SCAN+rVV10's structures, with a value for each temperature. The spread is the range of the methods' logarithms. rev-vdW-DF2 and optB88-vdW are close kin, so their agreement shows little. Gases are ideal, with their translation, rigid rotation, symmetry number and spin. Calculated vibrations are r²SCAN+rVV10's harmonic ones, of the whole molecule and of the surface's light atoms that it engages. A small imaginary one counts as real, and any under 50 cm⁻¹ is raised to that. Vibrations from the clean face are r²SCAN+rVV10's harmonic ones for the same sort of state without the inhibitor, so they leave out any entropy that crowding takes. Estimated vibrations come from a rule of ours, which turns a gas's rigid motions into soft vibrations and is fitted to calculated ones, so their prefactors are only typical ones. On 919 calculated states, most of them outside that fit, it misses the free energy's thermal part by 12% on average (about 13-fold in a rate at 280 °C), and by far more with bulky ligands, so it's shifted to match a like calculated state where there is one. Every site is taken to cover 0.2 nm², to match the calculated one, to ignore its neighbours and to trap each molecule that strikes it while it's empty. Desorption follows from that by detailed balance. “At once” marks a constant over kT/h, about 10¹³ s⁻¹, where this theory fails and no spread is given. A reaction's rate is how fast an unreacted site is converted for good, if that were its only reaction. A product can fall back until its by-product leaves, or until a further step uses it up, which is assumed to take a second. Only the time that a site spends unreacted is counted, so a rate can exceed that step's. A layer's group that leaves as a molecule counts as lost only once it's in the gas. An H atom that splits off an arriving molecule on a metal is assumed not to return. The rate includes the wait for a molecule, so it can't exceed the collisions, and methods that all reach that limit may still differ on the barrier. Tunnelling, other conformers and a weakly bound molecule's free gliding are left out, so the spread isn't the whole error. These are single steps on an ideal face, and not rates of growth.", "celsius": [150, 250, 350], "pressures_Pa": {"precursor": 10, "inhibitor": 100, "co-reactant": 100}}, "surfaces": {"Cu(111)": {"is": "bare Cu(111)", "work_function_eV": {"r²SCAN+rVV10": 4.93}}, "chlorinated Si₃N₄": {"is": "β-Si₃N₄(0001) with 6.0 Cl and 6.0 NH per nm²", "note": "The crystal's own narrow channels run straight through the slab, to its held back. Its lowest empty level lies at its back.", "slab's_band_edges_from_the_vacuum_eV": {"r²SCAN+rVV10": {"highest_filled": -6.46, "lowest_empty": -1.82}, "HSE06-D3(BJ)": {"highest_filled": -7.08, "lowest_empty": -2.04}}}}, "precursor_on_the_clean_surfaces": {"Cu(111)": {"cell": "0.88 nm², 64 atoms before the gas, 4×4 k-points and 510 eV", "whole_molecule": {"held_by": "4 bonds between its Hf and the face's Cu and 3 bonds between its Cl and the face's Cu", "shortest_distances_Å": {"its Hf to the face's Cu": 2.51, "its Cl to the face's Cu": 2.43}, "its_most_stretched_bond": "Hf–Cl, by 8%", "bader_charge_of_the_bound_molecule_e": -0.3, "binding_energy_eV": {"r²SCAN+rVV10": -1.24, "rev-vdW-DF2": -0.72, "optB88-vdW": -0.78, "spread": "0.52 eV (42%)"}, "vibrations": "calculated", "desorption": {"log10_prefactor_per_second_at_250_C": 16.5, "log10_rate_constant_per_second": {"r²SCAN+rVV10": [3.0, 5.6, 7.4], "rev-vdW-DF2": [9.2, 10.6, 11.6], "optB88-vdW": [8.5, 10.1, 11.1], "spread": [6.2, 5.0, 4.2]}}}, "fastest_reaction_by_r²SCAN+rVV10_at_250_C": {"equation": "HfCl₄ → HfCl₃* + Cl*", "doubts": ["Some of these results are doubtful; see the notes after them."], "sort": "scission of its Hf–Cl bond", "lengths_at_its_top_Å": {"Hf–Cl, parting": 2.95}, "bader_charge_of_the_gas's_atoms_at_its_end_e": -0.21, "reaction_energy_eV": {"r²SCAN+rVV10": -1.19, "rev-vdW-DF2": -0.71, "optB88-vdW": -0.77, "spread": "0.48 eV (40%)"}, "vibrations": "calculated", "log10_prefactor_per_second_at_250_C": 12.8, "notes_on_the_results": {"doubts": ["By r²SCAN+rVV10 at 250 °C its product mostly falls back, so its rate rests on the assumed further step, and would be higher if that is quicker, as when its parts move apart on the metal or one of them desorbs."]}}}, "chlorinated Si₃N₄": {"cell": "1.50 nm², 141 atoms before the gas, 1×1 k-points and 510 eV", "whole_molecule": {"held_by": "no bond or hydrogen bond, going by distances", "shortest_distances_Å": {"its Cl to the face's Cl": 3.65}, "bader_charge_of_the_bound_molecule_e": 0.01, "binding_energy_eV": {"r²SCAN+rVV10": -0.33, "rev-vdW-DF2": -0.29, "optB88-vdW": -0.44, "HSE06-D3(BJ)": -0.46, "ωB97M-V": -0.38, "spread": "0.17 eV (52%)"}, "vibrations": "calculated", "desorption": {"log10_rate_constant_per_second": {"r²SCAN+rVV10": ["at once", "at once", "at once"], "rev-vdW-DF2": ["at once", "at once", "at once"], "optB88-vdW": [12.2, 13.0, "at once"], "HSE06-D3(BJ)": [11.9, 12.7, "at once"], "ωB97M-V": [12.9, "at once", "at once"]}}}, "fastest_reaction_by_r²SCAN+rVV10_at_250_C": {"equation": "HfCl₄ → HfCl₄, which only trades Cl with the face, and is left with no bond to it", "doubts": ["Some of these results are doubtful; see the notes after them."], "sort": "a reaction in which the face's Si–Cl bond parts", "lengths_at_its_top_Å": {"Si–Cl, parting": 2.88, "Cl–Si, forming": 3.17}, "bader_charge_of_the_gas's_atoms_at_its_end_e": -0.19, "reaction_energy_eV": {"r²SCAN+rVV10": -0.32, "rev-vdW-DF2": -0.28, "optB88-vdW": -0.42, "HSE06-D3(BJ)": -0.45, "ωB97M-V": -0.37, "spread": "0.17 eV (53%)"}, "vibrations": "calculated", "log10_prefactor_per_second_at_250_C": 11.8, "notes_on_the_results": {"doubts": ["Its product is a neutral HfCl₄ with no bond to the face, which could desorb. That wasn't calculated, so its rate isn't that of anything's staying, and leaves out any escape before that product falls back."]}}, "other_reactions": [{"equation": "N–H* + HfCl₄ → N–HfCl₃* + HCl", "doubts": ["Some of these results are doubtful; see the notes after them."], "r²SCAN+rVV10": {"reaction_energy_with_the_by_product_in_the_gas_eV": 1.91}, "notes_on_the_results": {"doubts": ["Another proposed path, which might be lower, came to nothing in DFT."]}}]}}, "inhibitor_on_the_clean_surfaces": {"Cu(111)": {"cell": "0.88 nm², 64 atoms before the gas, 4×4 k-points and 510 eV", "whole_molecule": {"held_by": "1 bond between its N and the face's Cu", "shortest_distances_Å": {"its N to the face's Cu": 2.21}, "bader_charge_of_the_bound_molecule_e": 0.06, "binding_energy_eV": {"r²SCAN+rVV10": -1.18, "rev-vdW-DF2": -0.86, "optB88-vdW": -0.96, "spread": "0.32 eV (27%)"}, "vibrations": "calculated", "desorption": {"log10_prefactor_per_second_at_250_C": 17.2, "log10_rate_constant_per_second": {"r²SCAN+rVV10": [4.3, 6.8, 8.4], "rev-vdW-DF2": [8.1, 9.8, 11.0], "optB88-vdW": [6.9, 8.9, 10.2], "spread": [3.8, 3.0, 2.6]}}}, "fastest_reaction_by_r²SCAN+rVV10_at_250_C": {"equation": "aniline → NHPh* + H*, by N–H scission", "doubts": ["Some of these results are doubtful; see the notes after them."], "sort": "scission of its N–H bond", "lengths_at_its_top_Å": {"N–H, parting": 1.62}, "bader_charge_of_the_gas's_atoms_at_its_end_e": -0.78, "reaction_energy_eV": {"r²SCAN+rVV10": -0.78, "rev-vdW-DF2": -0.26, "optB88-vdW": -0.29, "spread": "0.52 eV (67%)"}, "vibrations": "calculated", "log10_prefactor_per_second_at_250_C": 12.5, "notes_on_the_results": {"doubts": ["By r²SCAN+rVV10 at 250 °C its H could return within a second, so its rate holds only if that H is carried off.", "Its reaction energy is that of a lower form of the product, to which no way was calculated."]}}, "other_reactions": [{"equation": "aniline → C₆H₆N* + H*, by C–H scission", "r²SCAN+rVV10": {"reaction_energy_eV": -0.48}}]}, "chlorinated Si₃N₄": {"cell": "1.50 nm², 141 atoms before the gas, 1×1 k-points and 510 eV", "whole_molecule": {"held_by": "no bond or hydrogen bond, going by distances", "shortest_distances_Å": {"its N to the face's Cl": 3.28}, "bader_charge_of_the_bound_molecule_e": 0.02, "binding_energy_eV": {"r²SCAN+rVV10": -0.41, "rev-vdW-DF2": -0.36, "optB88-vdW": -0.51, "HSE06-D3(BJ)": -0.46, "ωB97M-V": -0.46, "spread": "0.15 eV (37%)"}, "vibrations": "calculated", "desorption": {"log10_rate_constant_per_second": {"r²SCAN+rVV10": [12.8, "at once", "at once"], "rev-vdW-DF2": ["at once", "at once", "at once"], "optB88-vdW": [11.6, 12.6, "at once"], "HSE06-D3(BJ)": [12.2, 13.0, "at once"], "ωB97M-V": [12.2, 13.0, "at once"]}}}, "fastest_reaction_by_r²SCAN+rVV10_at_250_C": {"equation": "Cl* + aniline → NHPh* + HCl", "sort": "condensation of its N–H with the face's Cl", "lengths_at_its_top_Å": {"Cl–Si, parting": 2.61, "H–N, parting": 1.02, "H–Cl, forming": 2.11, "N–Si, forming": 2.13}, "reaction_energy_with_the_by_product_in_the_gas_eV": {"r²SCAN+rVV10": 0.39, "rev-vdW-DF2": 0.38, "optB88-vdW": 0.29, "HSE06-D3(BJ)": 0.3, "ωB97M-V": 0.28, "spread": "0.11 eV (28%)"}, "the_same_with_the_product_settled_to_a_lower_form_which_the_rates_do_not_use_eV": {"r²SCAN+rVV10": 0.27, "rev-vdW-DF2": 0.3, "optB88-vdW": 0.18, "HSE06-D3(BJ)": 0.21, "ωB97M-V": 0.15, "spread": "0.15 eV (56%)"}, "desorption_barrier_of_the_by_product_eV": {"r²SCAN+rVV10": 0.31, "rev-vdW-DF2": 0.28, "optB88-vdW": 0.34, "HSE06-D3(BJ)": 0.32, "ωB97M-V": 0.3, "spread": "0.06 eV (19%)"}, "vibrations": "calculated", "log10_prefactor_per_second_at_250_C": 10.6}, "other_reactions": [{"equation": "aniline → NHPh* + H*, by N–H scission, opening one of the face's Si–N bonds", "doubts": ["Some of these results are doubtful; see the notes after them."], "r²SCAN+rVV10": {"reaction_energy_eV": 0.95}, "notes_on_the_results": {"doubts": ["A stretch of its way has no located saddle, and a higher one may lie there."]}}]}}, "inhibitor_layers": {"Cu(111)": {"form": "a layer of C₆H₆N from aniline, held by N–Cu bonds (aniline → C₆H₆N* + ½ H₂)", "height_Å": 6.4, "bonds_to_the_face": {"N–Cu": {"for_each_molecule": 2.0, "mean_Å": 2.04}}, "share_of_the_face_hidden_from_above": 1.0, "widest_opening_from_above_Å": 0.1, "widest_opening_with_one_missing_Å": 1.8, "energy_of_adding_the_first_eV": {"r²SCAN+rVV10": -0.46, "rev-vdW-DF2": -0.1, "optB88-vdW": -0.18, "spread": "0.36 eV (78%)"}, "loss_by_H₂O": {"equation": "C₆H₆N* + H₂O → aniline + OH*", "doubts": ["Some of these results are doubtful; see the notes after them."], "reaction_energy_with_the_by_product_in_the_gas_eV": {"r²SCAN+rVV10": 0.24, "rev-vdW-DF2": 0.18, "optB88-vdW": 0.34, "spread": "0.16 eV (67%)"}, "the_same_with_the_product_settled_to_a_lower_form_which_the_rates_do_not_use_eV": {"r²SCAN+rVV10": 0.1, "rev-vdW-DF2": 0.03, "optB88-vdW": 0.17, "spread": "0.14 eV (140%)"}, "vibrations": "calculated", "log10_rate_per_molecule_per_second": {"r²SCAN+rVV10": [0.7, 0.9, 1.0], "rev-vdW-DF2": [-0.9, -0.4, 0.0], "optB88-vdW": [-0.5, 0.0, 0.3], "spread": [1.6, 1.3, 1.0]}, "notes_on_the_results": {"doubts": ["The layer is crowded, in that its weakest molecule gains 0.6 eV less than a lone one in r²SCAN+rVV10. Any one molecule's loss can relieve that, so a fast loss may only thin the layer."]}}, "notes_on_the_results": {"doubts": ["At 200 °C, with the inhibitor at 100 Pa and what it gives off at 0.1 Pa, this layer's free energy is about 1.2 eV a cell above that of the clean face, by r²SCAN+rVV10 and a lone molecule's thermal terms. So it would fill only with more of the inhibitor, or less of that gas."]}}, "chlorinated Si₃N₄": {"no_layer": "No layer was built, since by r²SCAN+rVV10 the whole molecule leaves within a second even at 100 °C, and no reaction that was found would leave a lasting product within an hour at 1 kPa and up to 400 °C."}}, "precursor_on_a_layer_with_one_molecule_missing": {"Cu(111)": {"note": "These take the layer as given, though r²SCAN+rVV10 doesn't show it to stay at 350 °C.", "cell": "1.48 nm², with 199 atoms in the slab and its layer, 2×2 k-points and a cutoff of 510 eV", "not_searched": ["The products of scission of its Hf–Cl bond didn't keep their bonds as DFT relaxed them."], "whole_molecule": {"held_by": "no bond or hydrogen bond, going by distances", "shortest_distances_Å": {"its Hf to an inhibitor's H": 3.23}, "height_of_its_Hf_above_the_undisturbed_layer's_highest_heavy_atom_Å": 3.1, "bader_charge_of_the_bound_molecule_e": -0.01, "binding_energy_eV": {"r²SCAN+rVV10": -0.38, "rev-vdW-DF2": -0.32, "optB88-vdW": -0.5, "spread": "0.18 eV (47%)"}, "vibrations": "estimated", "desorption": {"log10_rate_constant_per_second": {"r²SCAN+rVV10": ["at once", "at once", "at once"], "rev-vdW-DF2": ["at once", "at once", "at once"], "optB88-vdW": [11.8, 12.8, "at once"]}}}}}}